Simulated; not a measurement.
{"formula": "Ba2Mg3Cu2", "space_group": "C2/m", "property": "Bader charges", "method": {"name": "r²SCAN, with Bader's analysis of the density", "program": "our DFT code", "known_error": "In our tests on over 100 crystals, our DFT code's and VASP's mean charges of an element differed by 0.01 e in the median, and by about 0.3 e at most, in perchlorates, where our DFT code's match a calculation with all the electrons."}, "notes": ["Sites are numbered by element in the order of the structure's list, and are given only where an element's atoms differ by 0.05 e or more.", "A Bader charge is not an oxidation state: in a salt it's usually smaller, and in an alloy it also counts how the atoms share the space.", "Our own script averages the atoms' charges, and gives any maximum of the density on a bond between two like atoms of a non-metal or metalloid to those atoms.", "Electrons between the atoms, as in an electride, count as an atom's unless the density has a maximum there."], "values": {"mean_charges_e": {"Ba": 0.97, "Mg": 0.84, "Cu": -2.22}, "charges_of_unlike_sites_e": {"Mg1": 0.98, "Mg2": 0.77}, "mean_basin_volumes_Å3": {"Ba": 32.7, "Mg": 16.5, "Cu": 39.7}}, "structure": {"cell": {"a": 11.917, "b": 4.437, "c": 8.398, "beta": 118.89}, "sites": [["Ba", "4i", 0.3639, 0, 0.2286], ["Mg", "2a", 0, 0, 0], ["Mg", "4i", 0.1504, 0, 0.4261], ["Cu", "4i", 0.3667, 0, 0.7862]], "relaxed_in": "r²SCAN", "starting_structure": "a calculated one from the Alexandria database"}, "ground_state": {"method": "r²SCAN", "program": "our DFT code", "energy_above_hull_meV_per_atom": 70, "magnetic_order": "none"}, "run_times": {"this_property": ["Our DFT code, r²SCAN single point with Bader charges (7 atoms, 480 k-points): 13 s on 16 vCPUs (AMD EPYC)."]}}